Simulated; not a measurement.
{"formula": "V3Co2Pt3", "space_group": "Pmmm", "property": "orbital make-up of the electronic states", "method": {"name": "r²SCAN, with Löwdin's projections of the states", "program": "our DFT code", "known_error": "In our tests on 61 crystals, our DFT code and VASP agreed within 0.05 eV on a centre and 1 point on a share nine times in ten, but another choice of orbitals often changes a share by 10 to 60% of itself, and typically moves a centre by 0.1 eV, or by 0.3 for an early metal's d and 0.7 for a metal's p."}, "notes": ["Our DFT code projects the states on free atoms' orbitals, made orthogonal by Löwdin's method, and our own script averages over energy, so counts and shares are approximate.", "A shell's centre is the mean energy of the middle 80% of its filled states, over all its element's atoms, and its marks are the means around their 10% and 90% points. Its count includes its share of the bonds, so a formally empty shell has one too.", "Energies are from the Fermi level, and states are counted down to −12 eV, or −17 for V 3d. A shell may have gaps between its marks, so its centre is a mean and needn't be a level. Weight in a distant band can pull a mark far out, and the centre too.", "Densities of states are of both spins, and are converged to about 5%, except beside narrow peaks and in dips. Those at the Fermi level are averaged over about 0.1 eV, so beside a steep edge they take in its tail.", "The rest of the states lies in shells that aren't named, such as most elements' outer s, or in no orbital, as between the atoms. Most metals' empty p shells aren't projected on, so their neighbours' counts and shares take in part of that weight.", "These states are calculated without spin–orbit coupling, which would split Pt 5d.", "The remaining notes are on the crystal's structure and ground state.", "r²SCAN puts the magnetic metals Cr, Fe and Co too low in energy beside many of their compounds, so one that has been made can seem unstable, most of all where that element is among its competing phases.", "r²SCAN can give a metal moments that are too large, or that the real one lacks, and can choose the wrong order."], "values": {"filled_shells": {"V 3d": {"electrons_per_atom": 3.9, "centre_eV": -2.06, "lower_mark_eV": -5.3, "upper_mark_eV": -0.4}, "Co 3d": {"electrons_per_atom": 7.8, "centre_eV": -2.24, "lower_mark_eV": -4.6, "upper_mark_eV": -0.7}, "Pt 5d": {"electrons_per_atom": 8.9, "centre_eV": -4.41, "lower_mark_eV": -6.3, "upper_mark_eV": -1.8}}, "states_at_the_fermi_level_per_eV_per_atom": 0.71, "mean_states_per_eV_per_atom_in_ranges_from_the_fermi_level": {"−1.5 to 0 eV": 1.11, "−0.3 to 0 eV": 0.64, "0 to 0.3 eV": 0.69, "0 to 1.5 eV": 1.18}, "shares_at_the_fermi_level_percent": {"V 3d": 55, "Co 3d": 20, "Pt 5d": 16, "the rest": 9}, "states_at_the_fermi_level_per_eV_per_atom_of_its_element": {"V 3d": 1.05, "Co 3d": 0.56, "Pt 5d": 0.29}}, "structure": {"cell": {"a": 3.764, "b": 3.772, "c": 7.486}, "sites": [["V", "1a", 0, 0, 0], ["V", "2s", 0.5, 0, 0.2438], ["Co", "2r", 0, 0.5, 0.2496], ["Pt", "1c", 0, 0, 0.5], ["Pt", "1f", 0.5, 0.5, 0], ["Pt", "1h", 0.5, 0.5, 0.5]], "relaxed_in": "r²SCAN", "starting_structure": "a calculated one from the Alexandria database"}, "ground_state": {"method": "r²SCAN", "program": "our DFT code", "energy_above_hull_meV_per_atom": 141, "magnetic_order": "antiferromagnetic"}, "notes_on_the_results": {"notes": ["Within 1.5 eV of the Fermi level the density of states, per eV and atom and averaged over about 0.1 eV, is highest (1.63) at +1.15 eV. Within 1.5 eV of the Fermi level it is lowest (0.62) at −0.20 eV."]}, "run_times": {"this_property": ["Our DFT code, r²SCAN single point with density of states (16 atoms, 245 k-points, 1,404-point k-mesh for the density of states, spin-polarised): 2.5 min on 16 vCPUs (AMD EPYC)."]}}